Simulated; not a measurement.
{"material": "amorphous SiO₂/largely crystalline HfO₂ with an oxide layer of 75% Be and 25% Y", "family": "dipole layers between amorphous silica and largely crystalline hafnia", "design": {"dopant": "Be", "codopant": "Y", "share": 25}, "added_cations_1e14_per_cm2": {"Be": 5.44, "Y": 1.81}, "method": "Learned potentials made this structure. NEP89 quenched the two films, and PET-MAD relaxed them, and then, with every mass set to 25 u, melted the middle of the stack at 5000 K, held it at 3200 K for 4.5 ps, cooled it to 1400 K in 9 ps and then to 100 K, and relaxed it. r²SCAN at 500 eV (PAW, Γ point, dipole correction) then relaxed it for up to 12 steps, towards 0.12 eV/Å. Atoms tagged 0 stayed where the potentials put them, and those tagged 2 moved as one body. The undoped stacks' and crystalline oxides' values were calculated beforehand in the DFT code, with the same PAW files. A threshold shift is the vacuum step of a blank, which is the same stack with a layer of HfO₂, less this stack's.", "check_against_measurements": "This method missed its check: for six elements, differences between mean shifts were 0.32 V off, where 0.25 was allowed and predicting no change gives 0.44. That supports a large change's direction, and not its size. The other quantities are unchecked. No measured shift was compared for Be. Measured with Y alone, in other stacks: −0.14 V for 0.1 nm of its oxide, and −0.22 V for 0.7 nm (Zheng et al., IEEE Transactions on Electron Devices, 2022).", "limits": "There is no silicon channel, gate metal or fixed charge, and the layer was put at the interface by hand. The potentials have no explicit long-range electrostatics. PET-MAD's energies favour large dipoles more than r²SCAN's do, so it probably exaggerates differences between layers. The slab's free faces can set its gap. The melt's height is fixed by an assumed volume for each oxide, which the added thickness mostly repeats.", "note": "This is one small glass. Its step scatters from glass to glass by 0.6 to 1.2 V, depending on the layer, so only the mean of many is a prediction. A state's shares are as the DFT code divides it among the atoms, and another division would give other shares.", "zero_of_the_shifts": "The blank only adds HfO₂ to HfO₂, which should shift nothing, yet its vacuum step lies 0.26 ± 0.05 V from that of the stack with no layer, for an unknown cause. So the zero of these shifts is unsure by about that much, and those from the blank were mostly more negative than the measured ones. This layer's mean shift is negative from the blank and positive from the stack with no layer, so the calculation doesn't show which way it moves a threshold.", "threshold_shift_of_all_cells_V": {"mean": -0.084, "standard_error": 0.073, "cells": 128, "mean_from_the_stack_with_no_layer": 0.18}, "r2SCAN": {"vacuum_step_hafnia_less_silica_eV": -2.1, "slab_gap_eV": 3.797, "highest_filled_state_shares": {"O": 0.95, "Si": 0.03, "Hf": 0.0, "Be": 0.02, "Y": 0.0}, "lowest_empty_state_shares": {"O": 0.38, "Si": 0.0, "Hf": 0.62, "Be": 0.0, "Y": 0.0}, "threshold_shift_V": 1.326, "largest_force_left_eV_per_angstrom": 0.229, "dopants": {"Be": {"effective_coordination_number": 3.36, "oxygen_bond_angstrom": 1.585, "share_of_its_oxygens_on_Si": 0.6, "share_of_its_oxygens_on_Hf": 0.33}, "Y": {"effective_coordination_number": 4.65, "oxygen_bond_angstrom": 2.227, "share_of_its_oxygens_on_Si": 0.44, "share_of_its_oxygens_on_Hf": 0.56}}, "Si_O_Si_bridges": 41, "oxygens_on_one_Si": 14, "O_O_bonds": 0}, "structure_from_the_learned_potentials": {"cell_angstrom": [10.5, 10.5, 28.0], "elements": "O O O O O O Si O O O O Si O Si O O O O O O Si Si O O O Si O O Si Si O O Si O O O Si Si O O O Si O Si O Si O O O O O Si Si Si O O Si Si O Si O Si O Si O O O Si O O O Si O O O Hf O O O Hf Hf Hf O O O Hf Hf O O O O O O O O O O O Hf O O Hf O Hf O Hf O O Hf Hf O O Hf O O Hf Hf Hf O O O O O Hf Hf Hf O O O O O O Hf O O O Hf Hf O O Hf Hf O O O O O O Be O Be O Be Y Y O Be O Be Be O", "tags": "10001101011011010100010001101011110100110100101110011000110110110010001012112222121121221212222111111221211221212112211222212111121221121112221211111111111111111", "positions_angstrom": [[10.242, 4.995, 12.951], [0.661, 9.747, 8.299], [6.392, 0.08, 6.034], [7.056, 6.276, 7.924], [9.327, 1.484, 12.014], [6.504, 4.512, 9.788], [3.548, 4.322, 8.546], [1.442, 7.751, 12.888], [1.014, 5.761, 5.676], [2.131, 8.718, 10.426], [5.882, 6.872, 16.227], [2.032, 4.522, 5.975], [3.673, 6.968, 11.767], [6.69, 9.308, 10.096], [0.21, 8.219, 6.181], [8.589, 2.158, 9.578], [8.786, 9.761, 7.024], [3.558, 5.313, 9.812], [6.623, 9.384, 8.448], [3.448, 2.837, 9.193], [7.683, 5.137, 8.855], [6.201, 7.991, 15.054], [4.848, 4.446, 7.576], [6.923, 8.059, 6.098], [3.56, 4.6, 5.323], [10.209, 6.405, 9.65], [4.782, 4.318, 11.933], [0.083, 6.417, 8.087], [1.654, 10.025, 9.579], [8.781, 2.547, 8.048], [6.398, 7.784, 10.755], [10.152, 7.888, 10.271], [2.619, 8.256, 11.928], [9.164, 0.071, 15.076], [0.452, 0.403, 5.92], [0.606, 3.088, 11.282], [10.4, 6.648, 6.477], [6.131, 1.59, 6.601], [0.749, 5.549, 10.517], [8.462, 7.516, 12.341], [1.228, 3.154, 5.526], [9.289, 8.577, 11.426], [7.602, 1.926, 7.16], [0.953, 1.858, 6.487], [8.245, 9.585, 10.63], [5.069, 4.354, 5.97], [8.736, 5.786, 9.892], [3.318, 9.569, 12.623], [7.047, 2.848, 11.757], [2.431, 1.623, 7.096], [10.278, 2.245, 7.541], [0.815, 4.58, 11.809], [0.486, 1.529, 11.742], [3.51, 1.493, 8.289], [5.62, 2.829, 5.649], [5.017, 1.381, 7.755], [6.915, 7.105, 12.147], [6.372, 4.228, 11.381], [8.871, 6.285, 5.991], [3.578, 5.388, 11.431], [0.841, 0.593, 10.47], [7.275, 6.494, 6.332], [6.936, 5.506, 12.202], [9.731, 4.698, 14.458], [2.263, 4.556, 7.587], [8.531, 4.134, 7.916], [5.733, 10.317, 10.865], [10.399, 9.663, 6.853], [6.222, 5.468, 5.577], [3.064, 0.186, 9.098], [9.94, 9.553, 12.519], [7.186, 9.444, 6.913], [0.459, 9.074, 17.912], [4.097, 10.335, 22.665], [5.918, 0.53, 17.25], [9.302, 7.983, 18.588], [9.334, 2.688, 20.663], [7.593, 7.895, 22.619], [7.599, 10.338, 22.667], [5.844, 3.936, 22.247], [5.82, 2.515, 18.13], [7.596, 1.278, 21.142], [9.581, 4.34, 17.992], [5.81, 4.573, 17.852], [4.095, 2.642, 22.614], [0.352, 10.152, 16.154], [4.1, 6.522, 21.141], [9.346, 0.158, 20.853], [0.659, 6.731, 19.016], [4.094, 5.085, 22.673], [10.334, 8.253, 15.163], [2.34, 2.682, 20.662], [0.6, 5.082, 22.677], [9.341, 7.936, 20.662], [5.848, 0.159, 20.85], [7.817, 6.394, 18.944], [0.498, 4.87, 15.459], [2.137, 4.059, 17.864], [2.411, 2.184, 18.358], [7.647, 9.079, 18.436], [7.614, 3.039, 17.05], [5.849, 9.187, 22.239], [5.842, 2.686, 20.659], [4.359, 5.802, 17.04], [7.594, 5.087, 22.677], [9.254, 2.389, 18.47], [6.287, 2.044, 14.645], [0.59, 2.64, 22.618], [9.343, 3.937, 22.252], [5.9, 9.783, 18.792], [5.848, 5.406, 20.857], [2.4, 6.774, 16.94], [7.596, 6.525, 21.147], [3.914, 6.667, 18.987], [5.236, 9.297, 15.212], [2.35, 9.184, 22.24], [0.6, 6.519, 21.145], [8.133, 1.813, 15.339], [7.536, 10.251, 13.295], [2.356, 7.931, 20.655], [7.589, 2.644, 22.62], [4.103, 7.893, 22.613], [9.348, 5.41, 20.865], [2.449, 7.995, 18.533], [4.096, 1.273, 21.14], [0.819, 5.428, 17.289], [7.47, 1.447, 19.069], [4.244, 2.341, 16.755], [0.596, 1.659, 19.066], [0.605, 7.89, 22.612], [4.055, 9.253, 17.996], [2.348, 5.404, 20.855], [9.347, 9.189, 22.245], [9.753, 1.406, 16.882], [9.386, 6.768, 17.007], [0.598, 10.331, 22.67], [7.87, 5.279, 17.293], [4.075, 0.3, 16.221], [4.208, 1.435, 19.086], [2.344, 0.156, 20.851], [0.595, 1.272, 21.144], [2.346, 3.936, 22.247], [1.454, 1.233, 12.968], [5.849, 7.935, 20.655], [3.768, 0.985, 14.325], [1.723, 9.783, 14.749], [4.01, 4.827, 15.45], [6.02, 7.65, 13.443], [0.899, 8.53, 14.058], [7.799, 8.288, 15.22], [9.115, 7.292, 15.461], [9.161, 3.186, 14.515], [8.777, 0.119, 12.43], [4.459, 3.129, 14.339], [5.386, 10.354, 12.976], [2.171, 0.692, 16.971], [2.43, 0.173, 13.576], [8.555, 5.678, 15.087], [8.283, 2.217, 11.038], [8.385, 9.481, 14.342], [2.369, 4.718, 12.299]]}, "structure_after_r2SCAN": {"cell_angstrom": [10.5, 10.5, 28.0], "elements": "O O O O O O Si O O O O Si O Si O O O O O O Si Si O O O Si O O Si Si O O Si O O O Si Si O O O Si O Si O Si O O O O O Si Si Si O O Si Si O Si O Si O Si O O O Si O O O Si O O O Hf O O O Hf Hf Hf O O O Hf Hf O O O O O O O O O O O Hf O O Hf O Hf O Hf O O Hf Hf O O Hf O O Hf Hf Hf O O O O O Hf Hf Hf O O O O O O Hf O O O Hf Hf O O Hf Hf O O O O O O Be O Be O Be Y Y O Be O Be Be O", "tags": "10001101011011010100010001101011110100110100101110011000110110110010001012112222121121221212222111111221211221212112211222212111121221121112221211111111111111111", "positions_angstrom": [[10.219, 5.088, 12.696], [0.661, 9.747, 8.299], [6.392, 0.08, 6.034], [7.056, 6.276, 7.924], [9.332, 1.454, 11.904], [6.487, 4.496, 9.741], [3.548, 4.322, 8.546], [1.665, 7.871, 12.902], [1.014, 5.761, 5.676], [2.215, 8.652, 10.354], [6.062, 7.168, 16.031], [2.032, 4.522, 5.975], [3.812, 7.004, 11.715], [6.699, 9.305, 10.059], [0.21, 8.219, 6.181], [8.612, 2.156, 9.566], [8.786, 9.761, 7.024], [3.563, 5.36, 9.77], [6.623, 9.384, 8.448], [3.448, 2.837, 9.193], [7.683, 5.137, 8.855], [6.356, 8.247, 14.81], [4.848, 4.446, 7.576], [6.923, 8.059, 6.098], [3.56, 4.6, 5.323], [10.23, 6.343, 9.64], [4.748, 4.276, 11.832], [0.083, 6.417, 8.087], [1.681, 9.975, 9.566], [8.781, 2.547, 8.048], [6.417, 7.778, 10.646], [10.246, 7.803, 10.361], [2.792, 8.324, 11.86], [9.22, 0.204, 14.93], [0.452, 0.403, 5.92], [0.818, 2.953, 11.451], [10.4, 6.648, 6.477], [6.131, 1.59, 6.601], [0.774, 5.34, 10.333], [8.444, 7.381, 12.24], [1.228, 3.154, 5.526], [9.287, 8.48, 11.44], [7.602, 1.926, 7.16], [0.953, 1.858, 6.487], [8.273, 9.568, 10.648], [5.069, 4.354, 5.97], [8.731, 5.79, 9.895], [3.456, 9.698, 12.457], [7.034, 2.824, 11.686], [2.431, 1.623, 7.096], [10.278, 2.245, 7.541], [0.876, 4.529, 11.723], [0.483, 1.404, 11.821], [3.51, 1.493, 8.289], [5.62, 2.829, 5.649], [5.017, 1.381, 7.755], [6.873, 7.088, 12.052], [6.345, 4.2, 11.319], [8.871, 6.285, 5.991], [3.612, 5.441, 11.377], [0.881, 0.454, 10.574], [7.275, 6.494, 6.332], [6.839, 5.491, 12.148], [9.702, 4.792, 14.206], [2.263, 4.556, 7.587], [8.531, 4.134, 7.916], [5.81, 10.399, 10.759], [10.399, 9.663, 6.853], [6.222, 5.468, 5.577], [3.064, 0.186, 9.098], [9.702, 9.501, 12.606], [7.186, 9.444, 6.913], [0.526, 9.456, 17.593], [4.173, 10.709, 22.266], [5.963, 0.841, 16.855], [9.358, 8.304, 18.195], [9.41, 3.062, 20.264], [7.67, 8.269, 22.22], [7.675, 10.711, 22.269], [5.921, 4.31, 21.848], [5.885, 2.822, 17.712], [7.672, 1.651, 20.743], [9.626, 4.648, 17.631], [5.855, 4.868, 17.508], [4.171, 3.016, 22.216], [0.513, 10.49, 15.823], [4.176, 6.896, 20.742], [9.423, 0.532, 20.455], [0.726, 7.069, 18.629], [4.17, 5.459, 22.274], [10.594, 8.487, 15.005], [2.416, 3.056, 20.263], [0.676, 5.456, 22.278], [9.418, 8.31, 20.263], [5.925, 0.533, 20.451], [7.9, 6.748, 18.575], [0.509, 4.986, 15.157], [2.271, 4.456, 17.494], [2.5, 2.568, 17.992], [7.729, 9.426, 18.023], [7.646, 3.309, 16.635], [5.925, 9.561, 21.841], [5.918, 3.059, 20.26], [4.428, 6.127, 16.724], [7.671, 5.46, 22.278], [9.321, 2.694, 18.045], [6.211, 2.234, 14.322], [0.666, 3.014, 22.219], [9.42, 4.31, 21.853], [6.001, 10.134, 18.41], [5.924, 5.78, 20.458], [2.443, 7.095, 16.558], [7.672, 6.899, 20.748], [3.958, 7.025, 18.614], [5.403, 9.567, 14.941], [2.426, 9.558, 21.841], [0.676, 6.893, 20.746], [8.089, 1.893, 14.955], [7.55, 10.572, 13.195], [2.432, 8.305, 20.256], [7.665, 3.017, 22.221], [4.18, 8.266, 22.214], [9.424, 5.784, 20.466], [2.48, 8.34, 18.132], [4.172, 1.647, 20.741], [0.872, 5.743, 16.918], [7.522, 1.744, 18.673], [4.253, 2.643, 16.39], [0.675, 2.051, 18.688], [0.681, 8.264, 22.213], [4.12, 9.583, 17.658], [2.424, 5.778, 20.456], [9.423, 9.562, 21.846], [9.884, 1.753, 16.484], [9.463, 7.033, 16.655], [0.674, 10.705, 22.272], [7.897, 5.571, 16.911], [4.055, 0.491, 15.904], [4.277, 1.777, 18.704], [2.421, 0.53, 20.452], [0.672, 1.646, 20.746], [2.422, 4.309, 21.848], [1.247, 0.945, 13.15], [5.925, 8.308, 20.256], [3.726, 1.219, 14.037], [2.252, 9.769, 14.867], [4.108, 5.231, 15.095], [6.04, 7.72, 13.299], [1.4, 8.503, 14.225], [7.977, 8.477, 14.847], [9.29, 7.606, 15.174], [9.132, 3.286, 14.169], [8.616, 0.089, 12.054], [4.384, 3.383, 14.18], [5.464, 10.8, 12.809], [2.198, 1.081, 16.654], [2.575, 0.16, 13.477], [8.56, 5.788, 14.844], [8.302, 2.257, 10.998], [8.646, 9.669, 13.957], [2.39, 4.825, 12.26]]}, "run_times": ["melt and quench of 2 cells with the learned potential PET-MAD, 64 runs (161 atoms): 2,073 to 7,025 s each on 4 vCPUs (AMD EPYC, Intel Xeon).", "r²SCAN relaxation, 128 runs (161 atoms): 112 to 794 s each on 16 vCPUs (AMD EPYC, Intel Xeon).", "HSE06 single point, 4 runs (161 atoms): 350 to 705 s each on 16 vCPUs (AMD EPYC, Intel Xeon)."]}